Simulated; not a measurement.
{"formula": "CsI", "space_group": "Pm-3m", "property": "the gap in a hybrid whose exact exchange follows the crystal's screening at every distance", "method": {"name": "a range-separated dielectric-dependent hybrid, starting from the crystal as relaxed in r²SCAN+rVV10", "program": "dft", "run_in": "DD-RSH-CAM with spin–orbit coupling", "in_general": "DD-RSH-CAM (Chen et al., 2018, Phys. Rev. Materials 2, 073803) has full exact exchange at short range, and at long range a share 1/ε∞, by r²SCAN. Elements beyond Ni bring spin–orbit coupling, except beside some lanthanides. Zero-point motion is omitted. On 37 semiconductors without O or Cu, at measured cells, its mean error was 0.16 eV, and plain HSE06's 0.22. Many oxides' gaps are 0.5 to 1 eV too wide. The DFT code gives the permittivity, the screening and the levels. Our own scripts fit the range, and find the band edges, taking levels between the k-mesh's points from a like hybrid of shorter range."}, "notes": ["The share at long range is the inverse of the electronic permittivity, which by perturbation theory in r²SCAN is 3.20."], "values": {"band_gap_by_DD-RSH-CAM_in_eV": 6.09, "excess_of_the_least_direct_gap_over_the_band_gap_by_DD-RSH-CAM_in_eV": 0, "electronic_permittivity_by_r²SCAN": 3.2, "inverse_range_of_the_screening_in_Å⁻¹": 1.16}, "structure": {"cell": {"a": 4.537}, "sites": [["Cs", "1a", 0, 0, 0], ["I", "1b", 0.5, 0.5, 0.5]], "relaxed_in": "r²SCAN+rVV10", "starting_structure": "a measured one from the Crystallography Open Database"}, "notes_on_the_results": {"notes": ["The DFT code calculated the crystal as relaxed in r²SCAN+rVV10, with no atom moved, and made its orbitals self-consistent in the dielectric-dependent hybrid DD-RSH-CAM. Here its share of exact exchange falls from 100% at short range to 31.3% at long range, and the rest is PBE's. The share is half way down when two electrons are 0.41 Å apart.", "The inverse range, μ = 1.16 Å⁻¹, is fitted to the screening, as calculated at 388 wavevectors in the random-phase approximation on r²SCAN's bands.", "Band gap in DD-RSH-CAM, with spin–orbit coupling: 6.09 eV, direct, at Γ. Without the coupling the band gap is 6.38 eV, and indirect."]}, "run_times": {"this_calculation": ["r²SCAN DFPT permittivity and Born charges with their ground state (2 atoms, 5×5×5 k-mesh, 6×6×6 k-mesh for the field's response in a reduced basis): 13 s on 4 vCPUs (Intel Xeon).", "RPA@r²SCAN dielectric matrix at one q-point with its ground state (2 atoms, 4 k-points, 838 empty bands, 150 eV screening cutoff): 5 s on 4 vCPUs (Intel Xeon).", "DD-RSH-CAM single point (2 atoms, 54 k-points): 4 s on 16 vCPUs (Intel Xeon).", "DD-RSH-CAM's screened stand-in single point with band energies (2 atoms, 54 k-points, bands at 2 k-points): 7 s on 16 vCPUs (AMD EPYC).", "r²SCAN+SOC single point with band energies (2 atoms, 54 k-points, with a search for the band edges over many further k-points): 11 s on 4 vCPUs (Intel Xeon).", "DD-RSH-CAM+SOC single point (2 atoms, 54 k-points): 21 s on 16 vCPUs (Intel Xeon).", "DD-RSH-CAM's screened stand-in+SOC single point with band energies (2 atoms, 54 k-points, bands at 1 k-point): 31 s on 16 vCPUs (Intel Xeon).", "Together these used 19 vCPU-minutes."]}}